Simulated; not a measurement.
{"formula": "MgPt5Te", "space_group": "P4/mmm", "property": "Bader charges", "method": {"name": "r²SCAN, with Bader's analysis of the density", "program": "our DFT code", "known_error": "In our tests on over 100 crystals, our DFT code's and VASP's mean charges of an element differed by 0.01 e in the median, and by about 0.3 e at most, in perchlorates, where our DFT code's match a calculation with all the electrons."}, "notes": ["Sites are numbered by element in the order of the structure's list, and are given only where an element's atoms differ by 0.05 e or more.", "A Bader charge is not an oxidation state: in a salt it's usually smaller, and in an alloy it also counts how the atoms share the space.", "Our own script averages the atoms' charges, and gives any maximum of the density on a bond between two like atoms of a non-metal or metalloid to those atoms.", "Electrons between the atoms, as in an electride, count as an atom's unless the density has a maximum there.", "The values leave out spin–orbit coupling."], "values": {"mean_charges_e": {"Mg": 1.67, "Pt": -0.46, "Te": 0.62}, "charges_of_unlike_sites_e": {"Pt1": -0.51, "Pt2": -0.44}, "mean_basin_volumes_Å3": {"Mg": 5.0, "Pt": 19.2, "Te": 18.4}}, "structure": {"cell": {"a": 3.987, "c": 7.512}, "sites": [["Mg", "1a", 0, 0, 0], ["Pt", "1c", 0.5, 0.5, 0], ["Pt", "4i", 0, 0.5, 0.2582], ["Te", "1d", 0.5, 0.5, 0.5]], "relaxed_in": "r²SCAN", "starting_structure": "a calculated one from the Open Quantum Materials Database"}, "ground_state": {"method": "r²SCAN", "program": "our DFT code", "energy_above_hull_meV_per_atom": 33, "magnetic_order": "none"}, "run_times": {"this_property": ["Our DFT code, r²SCAN single point with Bader charges (7 atoms, 810 k-points): 21 s on 4 vCPUs (AMD EPYC)."]}}